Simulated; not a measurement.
{"formula": "BaYCuTe2Se", "space_group": "Cmcm", "property": "Bader charges", "method": {"name": "r²SCAN+rVV10, with Bader's analysis of the density", "program": "our DFT code", "known_error": "In our tests on over 100 crystals, our DFT code's and VASP's mean charges of an element differed by 0.01 e in the median, and by about 0.3 e at most, in perchlorates, where our DFT code's match a calculation with all the electrons."}, "notes": ["A Bader charge is not an oxidation state: in a salt it's usually smaller, and in an alloy it also counts how the atoms share the space.", "Our own script averages the atoms' charges, and gives any maximum of the density on a bond between two like atoms of a non-metal or metalloid to those atoms.", "The values leave out spin–orbit coupling.", "The remaining notes are on the crystal's structure and ground state.", "r²SCAN+rVV10 puts Cu's and Ag's filled d levels too high, so such a compound's gap is typically 0.6 to 1.1 eV too narrow, and can close.", "With spin–orbit coupling a gap in r²SCAN+rVV10 is usually too narrow, so it needn't be nearer the real one than the gap without."], "values": {"mean_charges_e": {"Ba": 1.41, "Y": 1.88, "Cu": 0.23, "Te": -1.16, "Se": -1.22}, "mean_basin_volumes_Å3": {"Ba": 27.3, "Y": 15.6, "Cu": 15.7, "Te": 41.1, "Se": 31.2}}, "structure": {"cell": {"a": 4.327, "b": 14.663, "c": 10.849}, "sites": [["Ba", "4c", 0, 0.2693, 0.25], ["Y", "4a", 0, 0, 0], ["Cu", "4c", 0, 0.5293, 0.25], ["Te", "8f", 0, 0.3595, 0.5609], ["Se", "4c", 0, 0.9383, 0.25]], "relaxed_in": "r²SCAN+rVV10", "starting_structure": "a calculated one from the Open Quantum Materials Database"}, "ground_state": {"method": "r²SCAN+rVV10", "program": "our DFT code", "energy_above_hull_meV_per_atom": 0, "magnetic_order": "none"}, "run_times": {"this_property": ["Our DFT code, r²SCAN+rVV10 single point with Bader charges (12 atoms, 120 k-points): 42 s on 4 vCPUs (AMD EPYC)."]}}